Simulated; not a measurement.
{"formula": "K3Sc3NpS8", "space_group": "R-3m", "property": "Bader charges", "method": {"name": "r²SCAN+rVV10, with Bader's analysis of the density", "program": "our DFT code", "known_error": "In our tests on over 100 crystals, our DFT code's and VASP's mean charges of an element differed by 0.01 e in the median, and by about 0.3 e at most, in perchlorates, where our DFT code's match a calculation with all the electrons."}, "notes": ["Sites are numbered by element in the order of the structure's list, and are given only where an element's atoms differ by 0.05 e or more.", "A Bader charge is not an oxidation state: in a salt it's usually smaller, and in an alloy it also counts how the atoms share the space.", "Our own script averages the atoms' charges, and gives any maximum of the density on a bond between two like atoms of a non-metal or metalloid to those atoms.", "The values leave out spin–orbit coupling.", "The remaining notes are on the crystal's structure and ground state.", "A partly filled 5f shell has several states in r²SCAN, and a calculation can end in one that is up to 0.1 eV per atom above the lowest, with another gap and another ranking of the magnetic orders.", "The ground state's moments on neptunium are the spins alone, without the orbital moments that spin–orbit coupling brings. The real moments on neptunium, and their order, may be quite different, or they may vanish.", "r²SCAN puts the filled 5f levels of neptunium too high and the empty ones too low, so the real gap may be much wider than r²SCAN's.", "r²SCAN+rVV10 can choose the wrong magnetic order, or give one to a crystal that really has none."], "structure": {"cell": {"a": 7.63, "c": 22.021}, "sites": [["K", "9d", 0.5, 0, 0.5], ["Sc", "9e", 0.5, 0, 0], ["Np", "3a", 0, 0, 0], ["S", "6c", 0, 0, 0.2694], ["S", "18h", 0.1617, 0.8383, 0.6011]], "relaxed_in": "r²SCAN+rVV10", "starting_structure": "a calculated one from the Alexandria database"}, "values": {"mean_charges_e": {"K": 0.81, "Sc": 1.89, "Np": 2.02, "S": -1.27}, "charges_of_unlike_sites_e": {"S1": -1.34, "S2": -1.24}, "mean_basin_volumes_Å3": {"K": 20.9, "Sc": 10.2, "Np": 18.7, "S": 31.7}}, "ground_state": {"method": "r²SCAN+rVV10", "program": "our DFT code", "energy_above_hull_meV_per_atom": 23, "magnetic_order": "antiferromagnetic"}, "run_times": {"this_property": ["Our DFT code, r²SCAN+rVV10 single point with Bader charges (30 atoms, 64 k-points, spin-polarised): 88 s on 16 vCPUs (Intel Xeon)."]}}